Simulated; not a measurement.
{"formula": "GdOs2Si2", "space_group": "I4/mmm", "property": "relaxed structure and formation energy", "method": {"name": "r²SCAN", "program": "our DFT code", "known_error": "On alloys and other crystals with few anions or none in our tests, it missed measured formation enthalpies by 0.05 eV per atom and volumes by 1.5% on average. Its competing phases and elements may have used one too. Put on one zero, their energies agreed within 0.13 meV per atom in nine of ten, but about one magnetic run in fifty ended in another state."}, "notes": ["A learned potential took the relaxation's first steps, and DFT finished it. No distortion of lower symmetry was looked for, except any that an order of spins or orbitals brings, so the crystal may be unstable against one.", "The values with spin–orbit coupling rest on a further run, with no atom moved and the spins started along c. All the others leave it out. In our tests on six compounds, our DFT code and VASP differed by 0.01 eV per atom on average in the coupling's effect on the formation energy.", "The hull is built from a list of measured and predicted phases of these elements, in the same method. Most of those were relaxed by a learned potential and then loosely by DFT, which in a few left the potential's cell as it was.", "In our tests the cohesive energies of 22 transition metals missed by 0.4 eV per atom on average, and a compound carries its elements' errors in proportion.", "The states at the Fermi level are averaged over about 0.1 eV.", "The formation energy is relative to ferromagnetic hcp Gd, hcp Os and diamond Si.", "Our list of phases has no other structure of this formula, so none was compared.", "A non-collinear magnetic order, of which none was calculated, may be lower.", "r²SCAN can choose the wrong magnetic order in a metal."], "caution": "Some of these results are doubtful; see the notes after them.", "values": {"formation_energy_eV_per_atom": -0.759, "energy_above_hull_meV_per_atom": 0, "cohesive_energy_eV_per_atom": 6.68, "band_gap_eV": 0.0, "states_at_fermi_level_per_eV_per_atom": 0.54, "unenhanced_sommerfeld_coefficient_mJ_per_K2_per_mol_of_atoms": 1.27, "density_g_per_cm3": 11.7, "volume_Å3_per_atom": 16.86, "magnetic_order": "ferromagnetic", "kind_of_order_is_decided_in_this_method": false, "net_moment_μB_per_formula_unit": 7.2, "formation_energy_with_spin_orbit_eV_per_atom": -0.746, "band_gap_with_spin_orbit_eV": 0.0, "states_at_fermi_level_with_spin_orbit_per_eV_per_atom": 0.54, "dimensions_of_bonding": 3, "is_polar": false, "nearest_neighbours_Å": {"Os–Si": 2.39, "Gd–Os": 3.2}, "neighbours": {"Gd": "8 Os at 3.20 Å and 8 Si at 3.21 Å [2 more Si at 3.57 Å]", "Os": "4 Si at 2.39 Å, 4 Os at 2.95 Å and 4 Gd at 3.20 Å", "Si": "4 Os at 2.39 Å, 1 Si at 2.53 Å and 4 Gd at 3.21 Å [1 more Gd at 3.57 Å]"}, "lowest_mixture_of_other_formulas": [{"formula": "Gd2Os3Si5", "space_group": "P4/mnc", "share_of_atoms": 0.5, "formation_energy_eV_per_atom": -0.761, "structure_is_by_analogy": true}, {"formula": "GdOs4Si2", "space_group": "P4_2/mnm", "share_of_atoms": 0.35, "formation_energy_eV_per_atom": -0.492, "structure_is_by_analogy": true}, {"formula": "GdOsSi", "space_group": "P4/nmm", "share_of_atoms": 0.15, "formation_energy_eV_per_atom": -0.702, "structure_is_by_analogy": true}], "energy_above_that_mixture_meV_per_atom": -101}, "structure": {"cell": {"a": 4.174, "c": 9.679}, "sites": [["Gd", "2a", 0, 0, 0], ["Os", "4d", 0, 0.5, 0.25], ["Si", "4e", 0, 0, 0.3694]], "relaxed_in": "r²SCAN", "before_relaxation": {"source": "a calculated one from the Materials Project", "space_group": "I4/mmm", "cell": {"a": 4.182, "c": 9.66}, "sites": [["Gd", "2a", 0, 0, 0], ["Os", "4d", 0, 0.5, 0.25], ["Si", "4e", 0, 0, 0.3689]]}}, "notes_on_the_results": {"notes": ["The relaxed crystal is itself among the listed phases, one from the Materials Project, and the Materials Project or the COD lists a sample in its space group.", "The magnetic order is undecided, since the lowest states are too close to rank with confidence."]}, "run_times": {"relaxation_and_ground_state": ["Our DFT code, r²SCAN single point, 7 runs (spin-polarised): from 7 s (5 atoms, 128 k-points) to 19 s (5 atoms, 12×12×12 k-mesh) on 4 vCPUs (AMD EPYC), summing to 92 s.", "Our DFT code, r²SCAN single point, 4 runs (spin-polarised): from 7 s (10 atoms, 256 k-points, light settings) to 43 s (20 atoms, 432 k-points) on 16 vCPUs (AMD EPYC), summing to 86 s.", "Our DFT code, r²SCAN relaxation (5 atoms, 512 k-points, spin-polarised, 5 steps): 19 s on 4 vCPUs (AMD EPYC).", "Our DFT code, r²SCAN relaxation (20 atoms, 432 k-points, spin-polarised, 3 steps): 55 s on 16 vCPUs (AMD EPYC).", "Our DFT code, r²SCAN single point with band energies (5 atoms, 12×12×12 k-mesh, bands at 284 k-points, spin-polarised): 13 s on 16 vCPUs (AMD EPYC).", "Our DFT code, r²SCAN single point with density of states (5 atoms, 243 k-points, 1,944-point k-mesh for the density of states, spin-polarised): 12 s on 4 vCPUs (AMD EPYC).", "Our DFT code, r²SCAN+SOC single point with density of states (5 atoms, 243 k-points, 1,944-point k-mesh for the density of states): 43 s on 16 vCPUs (AMD EPYC).", "Together these used 61 vCPU-minutes."]}}